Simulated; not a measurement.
{"formula": "BaSn2O3", "space_group": "C2/m", "property": "relaxed structure and formation energy", "method": {"name": "r²SCAN+rVV10", "program": "dft", "known_error": "On layered crystals in our tests, it missed measured formation enthalpies by 0.08 eV per atom and volumes by 1.9% on average. Its competing phases and elements may have used any of our builds. Put on one zero, their energies agreed within 0.13 meV per atom in nine of ten, but about one magnetic run in fifty ended in another state."}, "notes": ["The values with spin–orbit coupling rest on a further run, with no atom moved. All the others leave it out.", "The hull is built from a list of measured and predicted phases of these elements, in the same method. Most of those were relaxed by a learned potential and then loosely by DFT, which in a few left the potential's cell as it was.", "A label such as Sn1 counts that element's sites, in the structure's order.", "The formation energy is relative to bcc Ba, grey Sn and O₂ molecules."], "caution": "Some of these results are doubtful; see the notes after them.", "values": {"formation_energy_eV_per_atom": -1.988, "energy_above_hull_meV_per_atom": 145, "cohesive_energy_eV_per_atom": 4.94, "band_gap_eV": 0.36, "gap_is_direct": false, "least_direct_gap_eV": 0.39, "density_g_per_cm3": 5.98, "volume_Å3_per_atom": 19.58, "magnetic_order": "none", "formation_energy_with_spin_orbit_eV_per_atom": -1.981, "band_gap_with_spin_orbit_eV": 0.36, "least_direct_gap_with_spin_orbit_eV": 0.39, "dimensions_of_bonding": 2, "is_polar": false, "nearest_neighbours_Å": {"Sn–O": 2.07, "Ba–O": 2.69}, "neighbours": {"Ba": "9 O at 2.69 to 3.07 Å", "Sn1": "3 O (2 at 2.08 and 1 at 2.11 Å) [SnO₃ trigonal pyramid]", "Sn2": "3 O (2 at 2.07 and 1 at 2.10 Å) [SnO₃ trigonal pyramid]", "O1": "2 Sn at 2.10 and 2.11 Å (103° apart) and 3 Ba (1 at 2.69 and 2 at 2.94 Å)", "O2": "2 Sn at 2.07 and 2.08 Å (115° apart) and 3 Ba (1 at 2.82, 1 at 3.03 and 1 at 3.07 Å)"}, "shortest_distances_of_other_pairs_Å": {"Sn–Sn": 3.21, "Ba–Sn": 3.53, "Ba–Ba": 3.8}, "lowest_mixture_of_other_formulas": [{"formula": "BaSnO3", "space_group": "Pm-3m", "share_of_atoms": 0.833, "formation_energy_eV_per_atom": -2.559}, {"formula": "Sn", "share_of_atoms": 0.167}], "energy_above_that_mixture_meV_per_atom": 145}, "structure": {"cell": {"a": 10.426, "b": 5.824, "c": 7.889, "beta": 101.26}, "sites": [["Ba", "4i", 0.1813, 0, 0.1084], ["Sn", "4i", 0.1266, 0, 0.6527], ["Sn", "4i", 0.4455, 0, 0.6823], ["O", "4i", 0.3026, 0, 0.8373], ["O", "8j", 0.0616, 0.2419, 0.8102]], "relaxed_in": "r²SCAN+rVV10", "before_relaxation": {"source": "a calculated one from the Open Quantum Materials Database", "space_group": "C2", "cell": {"a": 10.515, "b": 5.844, "c": 8.231, "beta": 100.68}, "sites": [["Ba", "4c", 0.1792, 0, 0.0991], ["Sn", "4c", 0.0524, 0.507, 0.3169], ["Sn", "4c", 0.1265, 0.0053, 0.6549], ["O", "4c", 0.0379, 0.7933, 0.8107], ["O", "4c", 0.0861, 0.2763, 0.8064], ["O", "4c", 0.1979, 0.4628, 0.1683]]}}, "notes_on_the_results": {"notes": ["DFT reaches this structure both by itself and after a learned potential has taken the relaxation's first steps. No distortion of lower symmetry was looked for, except any that an order of spins or orbitals brings, so the crystal may be unstable against one.", "With a gap as narrow as this crystal's, r²SCAN+rVV10 can put the wrong valley lowest, as it does in Ge.", "The crystal's relaxation began in space group C2 with 12 atoms in the primitive cell, and ended within 0.03 Å of the higher symmetry of space group C2/m.", "Through its 9 O, Ba shares faces with 3 Ba and 1 Sn, edges with 6 Sn, and corners with 6 Ba and 3 Sn. Through its 3 O, Sn1 shares a face with 1 Ba, edges with 3 Ba, and corners with 3 Sn (Sn–O–Sn 103 to 115°). Through its 3 O, Sn2 shares edges with 3 Ba, and corners with 3 Ba and 3 Sn (Sn–O–Sn 103 to 115°).", "The strongest bonds, judged by their lengths, form layers, and the shortest contact between those is Sn–Sn at 3.21 Å.", "Another structure of this formula, one from OQMD in space group C2/c, lies 33 meV per atom below the crystal. That structure has a formation energy of −2.020 eV per atom and 20.4 Å³ per atom, and is listed with 12 atoms in its primitive cell. On its own mesh of k-points, that structure's gap is 1.3 eV in r²SCAN+rVV10.", "No moments survive from a start with parallel spins.", "The band gap is indirect, from the zone-boundary point k = (1, 0, −0.5) to a point near k = (0.67, 0, −0.33). At their nearest, the two edges' k-points lie 0.22 Å⁻¹ apart. The least direct gap lies at the zone-boundary point k = (1, 0, −0.5). Here k is in the reciprocal axes of the conventional cell.", "In r²SCAN+rVV10, a gap as narrow as this crystal's is often half the real one, or less."]}, "run_times": {"relaxation_and_ground_state": ["The learned potential PET-MAD, first guess at the structure, which DFT may not use (12 atoms): 16 s on 4 vCPUs (AMD EPYC).", "r²SCAN+rVV10 single point, 3 runs (12 atoms): from 12 s to 18 s (both of those: 48 k-points, spin-polarised) on 4 vCPUs (AMD EPYC), summing to 45 s.", "r²SCAN+rVV10 relaxation, 3 runs (12 atoms): from 11 s (192 k-points, 2 steps) to 18 s (75 k-points, 10 steps) on 16 vCPUs (AMD EPYC), summing to 43 s.", "r²SCAN+rVV10 single point with band energies, 2 runs (12 atoms, 108 k-points): 12 s (bands at 29 k-points) and 24 s (bands at 170 k-points) on 16 vCPUs (AMD EPYC).", "r²SCAN+rVV10+SOC single point with band energies (12 atoms, 60 k-points, bands at 11 k-points): 15 s on 16 vCPUs (AMD EPYC).", "Together these used 29 vCPU-minutes."]}}